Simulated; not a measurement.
{"material": "P4₂/mnm MoO₂(100) on Fm-3m Fe₃Si(110)", "family": "joints between two conductors", "design": {"substrate": "Fe3Si", "film": "MoO2 P4_2/mnm", "fit": 1}, "method": "One abrupt interface between two stoichiometric slabs in vacuum, at 0 K, with the film strained to the substrate. Indices are on the axes of each space group's standard setting. Each crystal was relaxed beforehand in r²SCAN+rVV10 in VASP. The learned potential PET-MAD ranked its faces and endings, and with D3 chose the arrangement, and but for magnetic metals and some other magnets set the film's thinning and inner displacements and each slab's far face, which DFT holds as they are. r²SCAN+rVV10 in our DFT code (PAW, 480 eV, dipole correction) relaxed up to 6 Å on each side of the interface, and the same atoms of each slab alone, for up to three pairs of endings. The values are those of the pair with the highest work of separation less the cost of its two cuts, which is the potential's less what the bare slabs gain in DFT.", "check_against_measurements": {"summary": "The works were compared with published values for 30 pairs. The 6 pairs of solid elements, whose values rest on estimated surface energies, were 0.27 J/m² off (root mean square), but the 24 of a metal on a carbide, nitride or boride, mostly measured as liquid drops and then raised by 28% (the median by which the solid metals' calculated surface energies exceed their liquids' measured surface tensions), were 1.3 J/m² too high on average, and their differences hardly beat predicting none (1.15 against 1.26 J/m²). The work functions of 41 faces, nearly all of elements, were 0.31 eV off, and 0.11 eV too low on average. Works between other compounds, and the distance, are unchecked. About a fifth of the library was added after this comparison: most of its magnets, ordered alloys and semimetals, every crystal of over 24 atoms, and those with Pr, Nd or a noble gas.", "properties": {"work of separation": {"bar": "missed, with an error in a change of 1.18 J/m², against a bar of 0.45 and 1.44 for predicting no change", "least_change_taken_as_resolved": "1.45 J/m²"}, "contact potential": {"bar": "missed, with an error in a change of 0.41 eV, against a bar of 0.30 and 0.82 for predicting no change", "least_change_taken_as_resolved": "0.45 eV"}}}, "warnings": ["r²SCAN often makes a magnetic metal's moments too large, as it may Fe₃Si's.", "MoO₂ is taken to have no magnetic order, and so has no spin here, whether or not r²SCAN would give it a moment.", "Nothing tests how far the two crystals would react in time, or whether this interface could be grown. Other faces, endings or oxygen contents can give very different values."], "caution": "Some of these results are doubtful; see the notes after them.", "substrate": {"formula": "Fe3Si", "space_group": "Fm-3m", "lattice_lengths_A": [5.609, 5.609, 5.609], "face": "(110)", "cells_in_the_ending": 1, "outer_planes_before_relaxing": "Fe₃Si, Fe₃Si at 2.0 Å", "on_the_relaxed_bare_face": "each element's outermost atom lies at a depth of 0.0 Å for Fe and 0.1 Å for Si", "bare_work_function_eV": 4.83}, "film": {"formula": "MoO2", "space_group": "P4_2/mnm", "lattice_lengths_A": [4.912, 4.912, 2.706], "face": "(100)", "cells_in_the_ending": 1, "outer_planes_before_relaxing": "O, Mo at 1.1 Å, O at 2.1 Å, O at 2.5 Å", "on_the_relaxed_bare_face": "each element's outermost atom lies at a depth of 0.0 Å for O and 1.4 Å for Mo", "note": "The lattice lengths are the unstrained crystal's, and the bare levels the strained film's.", "bare_work_function_eV": 6.35}, "fit": "5 cells of MoO₂(100) on 3 of Fe₃Si(110), with [01-1] along [001], in 66.7 Å² and 147 atoms; the film is strained by +4.2% and −3.6% in the plane and −1.1% along its normal", "values": {"work_of_separation_J_per_m2": 1.79, "shortest_distance_across_A": 1.65, "contact_potential_eV": 1.52}, "standard_errors": {}, "definitions": {"work_of_separation_J_per_m2": "The energy to part the interface into two relaxed slabs, with the film still strained.", "shortest_distance_across_A": "The shortest distance between an atom of the substrate and one of the film.", "contact_potential_eV": "The film's work function less the substrate's, on the bare faces that join."}, "search": ["the learned potential PET-MAD, with D3's dispersion, relaxed 32 placings, and has a work of separation of 2.54 J/m² for this one", "Fe₃Si ends, before relaxing and in one cell of its face, in Fe₃Si, Fe₃Si at 2.0 Å", "MoO₂ ends, before relaxing and in one cell of its face, in O, Mo at 1.1 Å, O at 2.1 Å, O at 2.5 Å", "the potential has no spin, and was given Cr in place of Fe", "in the search, magnetic Fe₃Si kept its bulk's structure throughout"], "other_endings": [], "bonding": "shortest distance across 1.65 Å (O–Si, the film's atom first); contacts within 1.17 times their covalent radii and 0.7 Å of both atoms' shortest: O–Si 3.0 per nm² at 1.65–1.67 Å, O–Fe 18.0 per nm² at 1.88–2.20 Å, Mo–Fe 4.5 per nm² at 2.52–2.67 Å, Mo–Si 3.0 per nm² at 2.58–2.77 Å", "magnetism": ["bulk Fe₃Si is ferromagnetic, with 2.1 to 2.6 µB on Fe and 6.5 µB for each formula unit, which came lowest from 10 collinear starts in VASP's r²SCAN before it was relaxed, by 89 meV for each magnetic atom; longer and non-collinear orders weren't tried, and the real crystal's may differ", "in our DFT code's spheres, which differ from VASP's, its magnetic atoms nearest the interface have 1.6 to 2.7 µB on Fe, against 2.7 to 2.8 µB on Fe at the bare face; inside the slab they have 2.1 to 2.7 µB on Fe", "with spins started as in the bulk, the joined cell has 123.1 µB, and its parts 127.3"], "moments_of_the_structures_atoms_bohr_magnetons": [2.82, 2.66, 2.66, -0.11, 2.65, 2.13, 2.12, -0.09, 2.65, 2.11, 2.13, -0.09, 2.67, 2.14, 2.17, -0.08, 2.72, 2.02, 1.84, -0.09, 2.43, 2.7, 2.71, -0.02, 2.82, 2.66, 2.66, -0.11, 2.66, 2.13, 2.11, -0.09, 2.66, 2.07, 2.06, -0.09, 2.64, 2.12, 2.15, -0.08, 2.67, 2.01, 1.94, -0.07, 2.45, 2.28, 1.55, -0.02, 2.82, 2.66, 2.66, -0.11, 2.65, 2.12, 2.13, -0.09, 2.65, 2.16, 2.14, -0.09, 2.68, 2.15, 2.04, -0.09, 2.68, 2.01, 2.17, -0.07, 2.72, 1.79, 2.68, -0.05, 0.01, 0.0, -0.0, -0.0, 0.3, 0.01, -0.01, -0.12, 0.01, 0.01, -0.18, -0.02, -0.02, -0.23, 0.06, -0.0, -0.0, 0.0, 0.0, -0.32, -0.0, 0.01, 0.01, -0.02, 0.01, 0.62, 0.0, -0.03, -0.11, 0.07, 0.0, -0.0, -0.0, -0.0, 0.21, 0.0, -0.0, 0.07, 0.01, 0.01, -0.29, -0.02, -0.01, -0.38, 0.03, 0.0, -0.0, -0.0, 0.0, -0.03, 0.01, 0.0, -0.14, -0.01, 0.0, 0.33, -0.0, -0.01, 0.05, 0.04, -0.01, -0.0, 0.0, 0.0, -0.19, -0.01, 0.01, 0.19, -0.0, 0.01, 0.19, -0.0, -0.02, -0.12, 0.04], "structure": {"cell_A": [[0.0, 5.609, 0.0], [-11.897, 0.0, 0.0], [0.0, 0.0, 38.4]], "symbols": "Fe Fe Fe Si Fe Fe Fe Si Fe Fe Fe Si Fe Fe Fe Si Fe Fe Fe Si Fe Fe Fe Si Fe Fe Fe Si Fe Fe Fe Si Fe Fe Fe Si Fe Fe Fe Si Fe Fe Fe Si Fe Fe Fe Si Fe Fe Fe Si Fe Fe Fe Si Fe Fe Fe Si Fe Fe Fe Si Fe Fe Fe Si Fe Fe Fe Si O Mo O O Mo O O Mo O O Mo O O Mo O O Mo O O Mo O O Mo O O Mo O O Mo O O Mo O O Mo O O Mo O O Mo O O Mo O O Mo O O Mo O O Mo O O Mo O O Mo O O Mo O O Mo O O Mo O O Mo O O Mo O", "substrate_atoms": 72, "positions_from_the_learned_potential_A": [[-5.95, 2.8, 7.65], [-7.93, 4.21, 7.65], [-7.93, 1.4, 7.65], [-5.95, 0.0, 7.65], [-7.93, 0.0, 9.64], [-5.95, 1.4, 9.64], [-5.95, 4.21, 9.64], [-7.93, 2.8, 9.64], [-5.95, 2.8, 11.62], [-7.93, 4.21, 11.62], [-7.93, 1.4, 11.62], [-5.95, 5.61, 11.62], [-7.93, 0.0, 13.6], [-5.95, 1.4, 13.6], [-5.95, 4.21, 13.6], [-7.93, 2.8, 13.6], [-5.95, 2.8, 15.58], [-7.93, 4.21, 15.58], [-7.93, 1.4, 15.58], [-5.95, 0.0, 15.58], [-7.93, 0.0, 17.57], [-5.95, 1.4, 17.57], [-5.95, 4.21, 17.57], [-7.93, 2.8, 17.57], [-1.98, 2.8, 7.65], [-3.97, 4.21, 7.65], [-3.97, 1.4, 7.65], [-1.98, 0.0, 7.65], [-3.97, 0.0, 9.64], [-1.98, 1.4, 9.64], [-1.98, 4.21, 9.64], [-3.97, 2.8, 9.64], [-1.98, 2.8, 11.62], [-3.97, 4.21, 11.62], [-3.97, 1.4, 11.62], [-1.98, 5.61, 11.62], [-3.97, 0.0, 13.6], [-1.98, 1.4, 13.6], [-1.98, 4.21, 13.6], [-3.97, 2.8, 13.6], [-1.98, 2.8, 15.58], [-3.97, 4.21, 15.58], [-3.97, 1.4, 15.58], [-1.98, 0.0, 15.58], [-3.97, 0.0, 17.57], [-1.98, 1.4, 17.57], [-1.98, 4.21, 17.57], [-3.97, 2.8, 17.57], [-9.91, 2.8, 7.65], [0.0, 4.21, 7.65], [0.0, 1.4, 7.65], [-9.91, 0.0, 7.65], [0.0, 0.0, 9.64], [-9.91, 1.4, 9.64], [-9.91, 4.21, 9.64], [0.0, 2.8, 9.64], [-9.91, 2.8, 11.62], [0.0, 4.21, 11.62], [0.0, 1.4, 11.62], [-9.91, 5.61, 11.62], [0.0, 0.0, 13.6], [-9.91, 1.4, 13.6], [-9.91, 4.21, 13.6], [0.0, 2.8, 13.6], [-9.91, 2.8, 15.58], [0.0, 4.21, 15.58], [0.0, 1.4, 15.58], [-9.91, 0.0, 15.58], [0.0, 0.0, 17.57], [-9.91, 1.4, 17.57], [-9.91, 4.21, 17.57], [0.0, 2.8, 17.57], [-0.43, 2.6, 30.75], [-11.19, 1.93, 29.37], [-10.53, 0.31, 28.49], [-10.5, 3.2, 28.21], [-11.23, 4.7, 27.0], [-9.54, 5.13, 25.97], [-0.01, 3.44, 25.73], [-11.21, 1.91, 24.61], [-10.5, 0.37, 23.56], [-10.54, 3.15, 23.32], [-11.18, 4.73, 22.25], [-9.52, 5.21, 21.23], [-11.86, 3.45, 20.82], [-11.19, 1.87, 19.8], [-10.58, 0.06, 18.83], [-2.81, 3.73, 30.75], [-1.67, 3.05, 29.37], [-1.01, 1.43, 28.49], [-0.99, 4.32, 28.21], [-1.71, 0.21, 27.0], [-0.03, 0.65, 25.97], [-2.39, 4.56, 25.73], [-1.69, 3.03, 24.61], [-0.98, 1.5, 23.5], [-0.98, 4.32, 23.34], [-1.66, 0.21, 22.23], [-0.04, 0.61, 21.1], [-2.31, 4.43, 20.99], [-1.6, 2.97, 19.84], [-2.57, 5.6, 18.77], [-5.19, 4.85, 30.75], [-4.05, 4.17, 29.37], [-3.39, 2.55, 28.49], [-3.37, 5.44, 28.21], [-4.09, 1.34, 27.0], [-2.41, 1.77, 25.97], [-4.77, 0.07, 25.73], [-4.07, 4.15, 24.61], [-3.37, 2.63, 23.49], [-3.36, 5.45, 23.28], [-4.13, 1.37, 22.14], [-2.44, 1.65, 20.99], [-4.82, 0.0, 20.82], [-3.92, 4.24, 19.76], [-4.46, 1.57, 18.67], [-7.57, 0.36, 30.75], [-6.43, 5.29, 29.37], [-5.77, 3.67, 28.49], [-5.74, 0.96, 28.21], [-6.47, 2.46, 27.0], [-4.78, 2.89, 25.97], [-7.15, 1.2, 25.73], [-6.45, 5.27, 24.61], [-5.72, 3.71, 23.53], [-5.75, 0.89, 23.28], [-6.3, 2.42, 22.2], [-4.76, 2.9, 20.98], [-7.1, 1.15, 20.75], [-6.56, 5.02, 19.82], [-6.73, 2.9, 18.75], [-9.95, 1.48, 30.75], [-8.81, 0.81, 29.37], [-8.15, 4.8, 28.49], [-8.12, 2.08, 28.21], [-8.85, 3.58, 27.0], [-7.16, 4.01, 25.97], [-9.53, 2.32, 25.73], [-8.83, 0.78, 24.61], [-8.15, 4.83, 23.58], [-8.1, 2.07, 23.22], [-8.94, 3.63, 22.26], [-7.22, 3.92, 21.28], [-9.51, 2.39, 20.82], [-8.8, 0.77, 19.87], [-8.5, 4.54, 19.03]], "relaxed_positions_A": [[-5.95, 2.8, 7.65], [-7.93, 4.21, 7.65], [-7.93, 1.4, 7.65], [-5.95, 0.0, 7.65], [-7.93, 0.0, 9.64], [-5.95, 1.4, 9.64], [-5.95, 4.21, 9.64], [-7.93, 2.8, 9.64], [-5.95, 2.8, 11.62], [-7.93, 4.21, 11.62], [-7.93, 1.4, 11.62], [-5.95, 5.61, 11.62], [-7.94, -0.03, 13.58], [-5.95, 1.38, 13.59], [-5.94, 4.2, 13.6], [-7.93, 2.8, 13.61], [-5.93, 2.75, 15.54], [-7.91, 4.18, 15.61], [-7.93, 1.36, 15.54], [-5.94, -0.02, 15.6], [-7.92, -0.01, 17.47], [-5.95, 1.36, 17.65], [-5.89, 4.09, 17.66], [-8.08, 2.67, 17.38], [-1.98, 2.8, 7.65], [-3.97, 4.21, 7.65], [-3.97, 1.4, 7.65], [-1.98, 0.0, 7.65], [-3.97, 0.0, 9.64], [-1.98, 1.4, 9.64], [-1.98, 4.21, 9.64], [-3.97, 2.8, 9.64], [-1.98, 2.8, 11.62], [-3.97, 4.21, 11.62], [-3.97, 1.4, 11.62], [-1.98, 5.61, 11.62], [-3.95, -0.01, 13.55], [-1.96, 1.4, 13.62], [-1.97, 4.19, 13.62], [-3.95, 2.79, 13.57], [-1.92, 2.78, 15.6], [-3.95, 4.18, 15.5], [-3.94, 1.36, 15.51], [-1.96, -0.03, 15.61], [-4.05, -0.03, 17.4], [-1.93, 1.34, 17.75], [-2.04, 4.18, 17.74], [-3.75, 2.75, 17.27], [-9.91, 2.8, 7.65], [0.0, 4.21, 7.65], [0.0, 1.4, 7.65], [-9.91, 0.0, 7.65], [0.0, 0.0, 9.64], [-9.91, 1.4, 9.64], [-9.91, 4.21, 9.64], [0.0, 2.8, 9.64], [-9.91, 2.8, 11.62], [0.0, 4.21, 11.62], [0.0, 1.4, 11.62], [-9.91, 5.61, 11.62], [0.01, -0.0, 13.61], [-9.91, 1.4, 13.61], [-9.91, 4.19, 13.6], [0.02, 2.8, 13.63], [-9.94, 2.81, 15.58], [0.01, 4.22, 15.62], [0.01, 1.37, 15.65], [-9.9, -0.02, 15.59], [-0.03, -0.08, 17.59], [-9.96, 1.43, 17.62], [-9.89, 4.1, 17.77], [-0.09, 2.86, 17.57], [-0.44, 2.64, 30.82], [-11.2, 1.97, 29.44], [-10.53, 0.35, 28.56], [-10.51, 3.24, 28.28], [-11.24, 4.74, 27.07], [-9.55, 5.17, 26.04], [-0.02, 3.48, 25.8], [-11.22, 1.94, 24.68], [-10.51, 0.4, 23.64], [-10.54, 3.18, 23.38], [-11.14, 4.76, 22.29], [-9.47, 5.32, 21.29], [-11.83, 3.53, 20.87], [-11.24, 1.9, 19.85], [-10.59, 0.18, 18.98], [-2.82, 3.76, 30.82], [-1.68, 3.09, 29.44], [-1.02, 1.47, 28.56], [-1.0, 4.36, 28.28], [-1.72, 0.25, 27.07], [-0.04, 0.68, 26.04], [-2.4, 4.6, 25.8], [-1.7, 3.06, 24.68], [-1.0, 1.54, 23.6], [-0.98, 4.36, 23.37], [-1.72, 0.25, 22.28], [-0.07, 0.66, 21.21], [-2.37, 4.48, 21.01], [-1.56, 3.01, 19.92], [-2.82, 5.63, 18.82], [-5.2, 4.88, 30.82], [-4.06, 4.21, 29.44], [-3.4, 2.59, 28.56], [-3.37, 5.48, 28.28], [-4.1, 1.37, 27.07], [-2.41, 1.8, 26.04], [-4.78, 0.11, 25.8], [-4.08, 4.19, 24.68], [-3.37, 2.65, 23.58], [-3.39, 5.47, 23.35], [-4.13, 1.41, 22.22], [-2.45, 1.7, 21.05], [-4.82, 0.08, 20.84], [-3.95, 4.23, 19.78], [-4.66, 2.69, 18.68], [-7.58, 0.4, 30.82], [-6.44, 5.33, 29.44], [-5.78, 3.71, 28.56], [-5.75, 0.99, 28.28], [-6.48, 2.49, 27.07], [-4.79, 2.93, 26.04], [-7.16, 1.23, 25.8], [-6.46, 5.31, 24.68], [-5.74, 3.75, 23.63], [-5.76, 0.92, 23.37], [-6.32, 2.47, 22.3], [-4.76, 3.0, 21.16], [-7.07, 1.24, 20.92], [-6.59, 5.18, 19.99], [-7.05, 2.69, 18.67], [-9.96, 1.52, 30.82], [-8.82, 0.84, 29.44], [-8.16, 4.83, 28.56], [-8.13, 2.12, 28.28], [-8.86, 3.62, 27.07], [-7.17, 4.05, 26.04], [-9.54, 2.36, 25.8], [-8.84, 0.82, 24.68], [-8.16, 4.88, 23.64], [-8.13, 2.11, 23.31], [-8.96, 3.66, 22.29], [-7.21, 3.97, 21.29], [-9.54, 2.42, 20.88], [-8.73, 0.84, 19.89], [-8.39, 4.67, 19.06]], "largest_force_eV_per_A": 0.667}, "notes_on_the_results": {"warnings": ["The joined cell has rearranged, moving an atom of O in MoO₂ by 2.4 Å, and another search could end elsewhere.", "The crystals have begun to react or mix, and the values include that. These atoms have lost at least half of their shortest bonds to their own crystal, and are bonded to the other: 1 O of MoO₂ (from Mo to Fe) and 2 O of MoO₂ (from Mo to Si).", "Relaxation hadn't settled in the joined cell (0.67 eV/Å)."]}, "run_times": ["structure search with the learned potential PET-MAD and D3 (147 atoms): 238 s on 16 vCPUs (Intel Xeon).", "r²SCAN+rVV10 relaxation of a slab in our DFT code, 2 runs (147 atoms): 10,843 to 11,363 s each on 16 vCPUs (Intel Xeon).", "r²SCAN+rVV10 relaxation of a slab in our DFT code, 3 runs (72 to 147 atoms): 284 to 4,005 s each on 16 vCPUs (AMD EPYC, Intel Xeon).", "r²SCAN+rVV10 single point of a slab in our DFT code (147 atoms): 1,190 s on 60 vCPUs (Intel Xeon).", "r²SCAN+rVV10 single point of a slab in our DFT code, 2 runs (72 to 75 atoms): 100 to 281 s each on 16 vCPUs (AMD EPYC, Intel Xeon)."]}